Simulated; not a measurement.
{"title": "Diffusion of Ca through CuAl₂, by Al vacancies", "series": ["Ca in intermetallic compounds, on a host atom's site", "Guests in CuAl₂, on the Al site"], "method": "Plane-wave PAW DFT in our DFT code, in a neutral periodic cell of the ideal crystal, of fixed size, at 0 K, with no zero-point energy or spin–orbit coupling. The learned potential PET-MAD-S 1.6 proposed starting structures, and gives none of the values. r²SCAN relaxed them with quicker settings: a 2×2×2 k-mesh, a smearing of 0.2 eV, coarser grids, larger cores for a host's late metals, and plane waves that fade out around 390 eV. r²SCAN's energies are single points at those structures, on a 6×6×5 mesh (interpolated from a coarser one) with that cutoff at 450 eV and a search for lower electronic and magnetic states, and are extrapolated from a smearing of 0.1 eV to none. PBEsol, RPBE and optB86b-vdW gave single points on the coarse mesh, with spin only where r²SCAN has moments and with those structures stretched to each one's own lattice, and take r²SCAN's correction for the mesh.", "search": "The potential found 19 forms and tried 80 paths between them. r²SCAN then made 16 relaxations, screened the saddles that could matter by single points, and made 10 climbing-image elastic bands, from bent starts. No saddle's vibrations were calculated. The search allows one vacancy, within 5.9 Å of the guest, and at most one host atom on a wrong site, so it leaves out clusters of vacancies. This is diffusion through the perfect lattice, while in a real film grain boundaries are often much faster.", "definitions": "The migration barrier is the highest saddle of the lowest path found on which the guest can travel without end, over the defect's lowest form. The pair has to travel as a whole, so the vacancy must also get round the guest, or leave it and come back. A binding energy is positive where the two attract. The activation energies are the highest saddle over the lone guest on its site, with and without the cost of making the vacancy, and hold at low temperature while few guests are paired. But where a vacancy costs less than the binding energy, most guests on these sites are paired in equilibrium, so the one with equilibrium vacancies counts from the pair, and equals the migration barrier. Clusters aren't allowed for. A guest that prefers another sort of site has to pay that difference too. A removed host atom goes to a reservoir at either of two limits. Each is where the host meets that pure element (face-centred cubic Cu; face-centred cubic Al) or, if that comes first, where the other element's vacancies cost nothing. Each method has its own limits, which are named as in r²SCAN. These are outer bounds, which ignore antisites, the host's other compounds and any that the guest would form. A relaxation volume is by how much the defect would swell the crystal at a fixed shape (which the bulk modulus also assumes), and directions are on the conventional cell's three axes.", "known_errors": "Against measurements, the main method's activation energies with equilibrium vacancies, taken at a pure element's chemical potential or midway between the two and not at these records' narrower limits, were 51% off on average (2.25 eV, and at worst 101% too high, for Mo in MoSi₂) for 10 cases in TiC, ZrC, NbC, NiAl, MoSi₂, TiSi₂, CoSi₂ and TiN, and 9 were too high. That misses our mark for the values. The other functionals erred alike. The cell's size and the search's limits explain a part. The rest, which wasn't tested, is probably that real samples are off stoichiometry, and diffuse by clusters of defects or along boundaries. So diffusion in a real film may be many decades faster. The barrier wasn't checked apart from the other terms. In tests, a final mesh 1.6 times as dense moved 9 barriers by 0.01 eV on average (0.4% of their size, and 0.03 eV at most), and 21 vacancies' formation energies by 0.03 eV on average (1.4% of their size, and 0.13 eV at most). Cells of twice the size moved 14 barriers by 0.09 eV on average (3.0% of their size, and 0.39 eV at most), and 12 vacancies' formation energies by 0.07 eV on average (2.3% of their size, and 0.29 eV at most). VASP in our DFT code's place moved 7 barriers by 0.01 eV on average (0.3% of their size, and 0.02 eV at most), and 4 vacancies' formation energies by 0.01 eV on average (0.3% of their size, and 0.02 eV at most). The search can miss a lower path or form. Of 53 routes that a test searched again, twice as hard and with other potentials, 4 ended with a saddle or a resting form over 0.1 eV lower, and 2 with one that much higher, by up to 23% of the barrier. Binding energies are less sure in proportion. The denser mesh moved 7 of them by 0.03 eV on average (9% of their size, and 0.06 eV at most), and the larger cells moved 10 by 0.04 eV (10%, and 0.14 eV at most).", "doubts": ["Some of these results are doubtful; see the notes after them."], "host": {"name": "CuAl₂", "structure": "the θ phase", "space_group": "I4/mcm (140)", "r²SCAN lattice constants, Å": [6.001, 6.001, 4.801], "r²SCAN bulk modulus, GPa": 114, "supercell": "96 sites, at least 12 Å from their images", "formation energy, eV per atom": {"r²SCAN": -0.16, "PBEsol": -0.17, "RPBE": -0.15, "optB86b-vdW": -0.16}, "r²SCAN mean Bader charges, e": {"Cu": -2.1, "Al": 1.06}, "r²SCAN chemical potentials, in eV from the pure elements'": {"Cu-rich": {"Cu": 0.0, "Al": -0.24}, "Al-rich": {"Cu": -0.48, "Al": 0.0}}}, "values": {"migration barrier, eV": {"r²SCAN": 1.88, "PBEsol": 1.91, "RPBE": 1.81, "optB86b-vdW": 1.79}, "vacancy's formation energy, eV": {"against pure Al": {"r²SCAN": 1.33, "PBEsol": 1.5, "RPBE": 1.3, "optB86b-vdW": 1.4}, "Cu-rich": {"r²SCAN": 1.09, "PBEsol": 1.24, "RPBE": 1.07, "optB86b-vdW": 1.16}, "Al-rich": {"r²SCAN": 1.33, "PBEsol": 1.5, "RPBE": 1.3, "optB86b-vdW": 1.4}}, "activation energy with equilibrium vacancies, eV": {"Cu-rich": {"r²SCAN": 1.88, "PBEsol": 1.91, "RPBE": 1.81, "optB86b-vdW": 1.79}, "Al-rich": {"r²SCAN": 1.88, "PBEsol": 1.93, "RPBE": 1.81, "optB86b-vdW": 1.8}}, "binding energy of the lowest pair, eV": {"r²SCAN": 1.43, "PBEsol": 1.48, "RPBE": 1.37, "optB86b-vdW": 1.38}, "activation energy at a fixed concentration of vacancies, eV": {"r²SCAN": 0.45, "PBEsol": 0.43, "RPBE": 0.44, "optB86b-vdW": 0.41}, "the path's highest hop that moves the guest": {"in which": "the guest moves 2.64 Å", "its top over the lowest pair, eV": {"r²SCAN": 1.47, "PBEsol": 1.42, "RPBE": 1.39, "optB86b-vdW": 1.4}}, "directions": "That barrier is for travel along [0 0 1] or any equivalent. A vacancy that goes further than 5.9 Å from the guest wasn't tried, and might open more directions at that barrier.", "migration barrier within the (1 1 0) plane or any equivalent (an upper bound), eV": {"r²SCAN": 2.03, "PBEsol": 1.95, "RPBE": 1.81, "optB86b-vdW": 1.82}, "migration barrier in all three dimensions (an upper bound), eV": {"r²SCAN": 2.34, "PBEsol": 2.38, "RPBE": 2.1, "optB86b-vdW": 2.17}, "agreement": "r²SCAN, PBEsol, RPBE and optB86b-vdW put the migration barrier from 1.79 to 1.91 eV, a spread of 6% of r²SCAN's value."}, "rates": {"about": "Each is log₁₀ of a rate in s⁻¹, as ν exp(−E/kT) with that functional's energy. ν is 3.9 THz, the frequency in a sine-shaped well of the limiting hop's r²SCAN height, length and mass. That leaves out the entropy and the number of equivalent hops, which can add two or more decades, and an error of 0.1 eV is 0.75 decades at 400 °C.", "one pair's passages over the highest saddle": {"100 °C": {"r²SCAN": -12.8, "PBEsol": -13.2, "RPBE": -11.8, "optB86b-vdW": -11.6}, "400 °C": {"r²SCAN": -1.5, "PBEsol": -1.7, "RPBE": -0.9, "optB86b-vdW": -0.8}, "800 °C": {"r²SCAN": 3.8, "PBEsol": 3.6, "RPBE": 4.1, "optB86b-vdW": 4.2}}}, "the lowest form, in r²SCAN": {"form": "The guest lies off the sites, 1.33 Å from the nearest. Empty sites: Al (1.3 Å from the guest), Al (1.4 Å from the guest).", "guest's nearest atoms' distances, Å": {"Al": [2.93, 2.93, 2.93, 2.93, 3.04, 3.04, 3.57, 3.58, 3.59, 3.59], "Cu": [3.2, 3.2, 3.2, 3.2, 3.21, 3.21, 3.21, 3.21]}, "guest's moment, μB": 0.0, "relaxation volume, Å³": 2.6, "atoms around the guest (x y z from it, Å)": "Al 0.98 0.97 -2.58; Al -0.97 -0.99 -2.58; Al -0.97 -0.99 2.58; Al 0.99 0.97 2.58; Al -2.14 -2.16 0.00; Al 2.16 2.14 0.00; Cu 0.08 2.96 -1.20; Cu -2.96 -0.08 1.20; Cu -2.96 -0.08 -1.20; Cu 0.08 2.96 1.20; Cu 2.98 0.06 -1.20; Cu -0.06 -2.98 1.20; Cu -0.06 -2.98 -1.20; Cu 2.98 0.06 1.20"}, "the highest saddle, in r²SCAN": {"on a hop in which": "an atom of Al moves 2.54 Å", "guest's nearest atoms' distances, Å": {"Cu": [2.82, 2.82, 2.82, 2.82], "Al": [2.97, 3.01, 3.01, 3.01, 3.01, 3.08, 3.08, 3.15, 3.18, 3.57, 3.57]}, "guest's moment, μB": 0.0, "relaxation volume, Å³": 13.9, "atoms around the guest (x y z from it, Å)": "Cu -0.67 -2.45 1.23; Cu 2.45 0.67 1.23; Cu 2.44 0.68 -1.23; Cu -0.68 -2.44 -1.23; Al -2.10 2.10 0.00; Al -1.59 -0.33 2.53; Al 0.33 1.59 2.53; Al 0.33 1.59 -2.54; Al -1.59 -0.32 -2.54; Al -2.71 -1.46 0.00; Al 1.46 2.71 0.00; Al 1.41 -1.41 -2.43; Al 1.44 -1.43 2.45"}, "path": {"about": "Energies here are r²SCAN's with the quicker settings, over form A, which is the lowest with the final ones. These hops can be repeated without end, and each round advances the guest by 2.4 Å along [0 0 1] on average.", "forms": {"A": {"energy, eV": 0.0, "form": "The guest lies off the sites, 1.33 Å from the nearest. Empty sites: Al (1.3 Å from the guest), Al (1.4 Å from the guest)."}, "B": {"energy, eV": 1.19, "form": "The guest is on a site of Al, 0.22 Å from its centre. Empty site: Al (2.7 Å from the guest)."}, "C": {"energy, eV": 1.38, "form": "The guest is on a site of Al, 0.45 Å from its centre. Empty or shared sites: Al (2.2 Å from the guest), Al (5.3 Å from the guest). An atom of Al (3.0 Å from the guest) lies off the sites, 2.42 Å from an atom of Cu."}, "D": {"energy, eV": 1.35, "form": "The guest is on a site of Al, 0.44 Å from its centre. Empty or shared sites: Al (2.3 Å from the guest), Al (6.2 Å from the guest). An atom of Al (3.0 Å from the guest) lies off the sites, 2.43 Å from an atom of Cu."}}, "hops": [{"from": "B", "to": "C", "in which": "an atom of Al moves 2.69 Å", "top, eV": 1.75}, {"from": "C", "to": "D", "in which": "an atom of Al moves 2.54 Å", "top, eV": 1.91}, {"from": "D", "to": "C", "in which": "an atom of Al moves 2.54 Å", "top, eV": 1.91}, {"from": "C", "to": "B", "in which": "an atom of Al moves 2.69 Å", "top, eV": 1.75}, {"from": "B", "to": "B", "in which": "the guest moves 2.64 Å", "top, eV": 1.5}]}, "notes_on_the_results": {"doubts": ["A host atom's hop limits the path, and atoms can take wrong sites well under its top. Cycles with two host atoms on wrong sites weren't tried, so the barrier is an upper bound."]}, "run_times": ["r²SCAN relaxation of the perfect supercell, in our DFT code (96 atoms): 31 s on 16 vCPUs (AMD EPYC).", "r²SCAN single points at the full cutoff, on the fine mesh with a search for lower electronic states, and on the coarse mesh, in our DFT code, 2 runs (95 to 96 atoms): 381 to 420 s each on 16 vCPUs (AMD EPYC).", "single points in PBEsol, RPBE, optB86b-vdW, in our DFT code, 2 runs (95 to 96 atoms): 53 to 61 s each on 8 vCPUs (AMD EPYC).", "relaxations of a reference crystal or molecule in each functional, in our DFT code, 8 runs (1 to 6 atoms): 5 to 119 s each on 8 vCPUs (AMD EPYC, Intel Xeon 6975P-C).", "a search for forms and paths with the learned potential PET-MAD-S 1.6, which only proposes structures (95 atoms): 502 s on 8 vCPUs (Intel Xeon).", "a stretch of the search for the lowest path, which is many r²SCAN relaxations and elastic bands, in our DFT code (95 atoms): 193 s on one H100.", "r²SCAN single points at the full cutoff, on the fine mesh with a search for lower electronic states, and on the coarse mesh, in our DFT code, 9 runs (95 to 96 atoms): 23 to 26 s each on one H100.", "single points in PBEsol, RPBE, optB86b-vdW, in our DFT code, 2 runs (95 to 96 atoms): 14 to 34 s each on one H100.", "a search for single sites' forms with the learned potential PET-MAD-S 1.6, which only proposes structures, 2 runs (95 to 96 atoms): 50 to 171 s each on 4 vCPUs (Intel Xeon).", "r²SCAN relaxations of one site, in our DFT code, 2 runs (95 to 96 atoms): 33 to 47 s each on 8 vCPUs (AMD EPYC, AMD EPYC 9755)."]}